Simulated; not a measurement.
{"formula": "K2TlAs", "space_group": "P2_1/m", "property": "effective masses", "method": {"name": "r²SCAN+rVV10 without spin–orbit coupling or phonons, as the bare bands' conductivity masses, averaged over each edge's carriers at 300 K", "program": "The DFT code and BoltzTraP2 26.3.1", "known_error": "In our tests against HSE06 with spin–orbit coupling, r²SCAN's mean masses were 8% off for the electrons of 12 semiconductors and 13% off for the holes of nine, which were mostly too light."}, "notes": ["A carrier's mass is the harmonic mean over directions.", "The distance to the next band is the least at one k-point, among the states within 0.1 eV of the edge.", "Coordinates of k are in the reciprocal axes of the conventional cell.", "The remaining notes are on the crystal's structure and ground state.", "Without spin–orbit coupling, a narrow gap in r²SCAN+rVV10 of a compound of Sb, Te, Hg or Tl can be too wide as well as too narrow."], "structure": {"cell": {"a": 6.92, "b": 4.406, "c": 9.639, "beta": 109.54}, "sites": [["K", "2e", 0.1989, 0.25, 0.4179], ["K", "2e", 0.7465, 0.25, 0.9337], ["Tl", "2e", 0.6387, 0.25, 0.2758], ["As", "2e", 0.1499, 0.25, 0.7848]], "relaxed_in": "r²SCAN+rVV10", "starting_structure": "a calculated one from the Alexandria database"}, "values": {"electron_mass_mₑ": 0.4, "electron_masses_by_direction_mₑ": {"at 12° from a": 0.27, "along b": 0.41, "at 12° from the normal to the ab plane": 0.68}, "electron_density_of_states_mass_mₑ": 0.61, "effective_density_of_conduction_states_at_300_K_per_cm3": 1.2e+19, "conduction_bottom_at": "near k = (0.33, 0, −0.09)", "distance_to_the_next_conduction_band_eV": 0.48, "hole_mass_mₑ": 0.95, "hole_masses_by_direction_mₑ": {"at 17° from a": 0.43, "along b": 1.5, "at 17° from the normal to the ab plane": 6.2}, "hole_density_of_states_mass_mₑ": 3.3, "effective_density_of_valence_states_at_300_K_per_cm3": 1.5e+20, "valence_top_at": "near k = (0.37, 0.05, 0.08)", "distance_to_the_next_valence_band_eV": 0.11}, "ground_state": {"method": "r²SCAN+rVV10", "program": "dft", "energy_above_hull_meV_per_atom": 0, "magnetic_order": "none"}, "run_times": {"this_property": ["r²SCAN+rVV10 single point with band energies, 6 runs (8 atoms, 96 k-points): from 7 s (bands at 63 k-points) to 24 s (bands at 320 k-points) on 16 vCPUs, summing to 70 s.", "r²SCAN+rVV10 single point with band energies (8 atoms, 96 k-points, bands at 2 k-points): 13 s on 4 vCPUs (Intel Xeon).", "BoltzTraP2, band interpolation and Boltzmann transport (8 atoms, 4 bands, 660 irreducible k-points): 32 s on 4 vCPUs (AMD EPYC).", "Together these used 22 vCPU-minutes."]}}